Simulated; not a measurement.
{"formula": "KYbFeO3", "space_group": "Cmcm", "property": "effective masses", "method": {"name": "r²SCAN+U without spin–orbit coupling or phonons, as the bare bands' conductivity masses, averaged over each edge's carriers at 300 K", "program": "The DFT code and BoltzTraP2 26.3.1"}, "notes": ["A carrier's mass is the harmonic mean over directions.", "The distance to the next band is the least at one k-point, among the states within 0.1 eV of the edge.", "A density-of-states mass is that of one band with both spins which would hold as many carriers.", "Spin–orbit coupling on its heavy atoms can change the masses markedly.", "The moments are held in their order, which a real crystal may have lost at 300 K. Another order, even of nearly the same energy, can halve or double a heavy mass.", "Values are capped at 50 mₑ. A heavier mass is only rough, and the interpolation's noise can make it far too light.", "These masses can depend strongly on the U, and with the same U two codes differed by a quarter in one of our tests. Real carriers in such a crystal may hop as small polarons, which are left out.", "Coordinates of k are in the reciprocal axes of the conventional cell.", "The remaining notes are on the crystal's structure and ground state.", "r²SCAN binds trivalent Yb too weakly, by about 0.6 eV for each Yb atom beyond its usual error, and divalent YbCl₂ by 0.4, in our tests against measurement. It also puts Yb's filled 4f levels too high, which narrows the gap of a compound of divalent Yb or closes it.", "Beside the open 4f shell of trivalent Ce, Eu or Yb, the gap in r²SCAN+U usually opens at the 4f levels, and was 4 to 8 times too narrow in our tests on five oxides.", "r²SCAN+U can choose the wrong magnetic order, or give one to a crystal that really has none."], "caution": "Some of these results are doubtful; see the notes after them.", "structure": {"cell": {"a": 3.499, "b": 12.668, "c": 8.957}, "sites": [["K", "4c", 0, 0.3091, 0.25], ["Yb", "4a", 0, 0, 0], ["Fe", "4c", 0, 0.5831, 0.25], ["O", "4c", 0, 0.9843, 0.25], ["O", "8f", 0, 0.3917, 0.5421]], "relaxed_in": "r²SCAN+U (U = 2.5 eV on Fe)", "starting_structure": "a calculated one from the Open Quantum Materials Database"}, "values": {"electron_mass_mₑ": 13, "electron_masses_by_direction_mₑ": {"along a": 4.9, "along c": "over 50", "along b": "over 50"}, "electron_density_of_states_mass_mₑ": 13, "effective_density_of_conduction_states_at_300_K_per_cm3": 1.2e+21, "conduction_bottom_at": "near k = (0.48, 0, 0.41)", "distance_to_the_next_conduction_band_of_its_spin_eV": 0.0, "distance_to_the_conduction_bottom_of_the_other_spin_eV": 1.44, "hole_mass_mₑ": 8.6, "hole_masses_by_direction_mₑ": {"along c": 4.5, "along a": 12, "along b": 23}, "hole_density_of_states_mass_mₑ": 7.6, "effective_density_of_valence_states_at_300_K_per_cm3": 5.2e+20, "valence_top_at": "Γ", "distance_to_the_next_valence_band_of_its_spin_eV": 0.0, "distance_to_the_valence_top_of_the_other_spin_eV": 0.06}, "ground_state": {"method": "r²SCAN+U", "program": "dft", "energy_above_hull_meV_per_atom": 154, "magnetic_order": "ferrimagnetic", "kind_of_order_is_decided_in_this_method": false}, "notes_on_the_results": {"notes": ["Electrons, whose edge lies at a point near k = (0.48, 0, 0.41): 4.93 mₑ along a, 60 along c and 210 along b, with a harmonic mean of 13.4. Their density-of-states mass, that of one band with both spins which would hold as many carriers as all their valleys do, is 13.0 mₑ. At the edge's own wavevector, the next band of its spin lies 0.01 eV higher. Among the states within 0.1 eV of the edge, that vertical distance falls to zero. The other spin's edge lies about 1.44 eV higher.", "HSE06 puts the conduction bottom at Γ, so the electrons' masses may differ from these.", "The gap of these bands, 0.45 eV, is well under HSE06's, 2.41, but HSE06 can overstate the gaps of such compounds, so either may be the nearer.", "The real crystal may be a metal, without these band edges.", "The remaining notes are on the crystal's structure and ground state.", "The crystal's relaxation moved far from the starting structure.", "The lowest calculated mixture of competing phases rests on the fitted energy of Fe, with which that metal's compounds are usually off by 0.1 eV for each of its atoms, and seldom by over 0.3. Alloys and other metal-rich compounds of Fe are left out in r²SCAN+U, and one of them might lower the mixture.", "The magnetic order is undecided, since the lowest states are too close to rank with confidence.", "A further run with spin–orbit coupling ended with markedly other moments than the ground state's, which may or may not be the coupling's doing."], "on_the_method": {"known_error": "We have no test on magnets or on bands as narrow as its electrons' and holes', whose masses depend strongly on the functional and the U, and whose real carriers often hop as small polarons."}}, "run_times": {"this_property": ["r²SCAN+U single point with band energies, 6 runs (12 atoms, 240 k-points, spin-polarised): from 43 s (bands at 286 k-points) to 3.0 min (bands at 320 k-points) on 16 vCPUs, summing to 9.7 min.", "BoltzTraP2, band interpolation and Boltzmann transport (12 atoms, 9 bands, 375 irreducible k-points): 9 s on 4 vCPUs (AMD EPYC).", "Together these used 2.6 vCPU-hours."]}}